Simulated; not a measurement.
{"formula": "PtS2", "space_group": "P-3m1", "property": "the electronic and static permittivities, Born charges and optical vibrations at Γ", "method": {"name": "the dielectric response, starting from the crystal as relaxed in r²SCAN0", "program": "our DFT code", "run_in": "r²SCAN0", "by_quantity": ["birefringence: r²SCAN0, of the electrons alone, at long wavelengths; in size", "refractive index: r²SCAN0, of the electrons alone, at long wavelengths"], "in_general": "Perturbation theory gives the electronic permittivity and, except in most magnets, the Born charges. Where it can't take the ground state's functional, another stands in. Harmonic vibrations give the ions' part. Against measurements, r²SCAN's electronic permittivity was typically 5% off (HSE06's 2%), at worst 31% high or 66% low, and the top frequency 3%. Across 120 crystals, r²SCAN's static permittivity was typically 4% off below 20, and 21% above. Our DFT code gives the electrons' response and force constants. A repeat uses VASP. Our own scripts take slopes where runs give only forces or Berry phases, impose symmetry and sum rules, find the modes, and apply Gonze and Lee's formulas.", "caveats": ["Our DFT code calculated the response to a field and the vibrations at Γ by perturbation theory in r²SCAN0, for the relaxed crystal. The field's k-mesh was a little too coarse. So the response is corrected by two thirds of the change that r²SCAN shows from that mesh to a converged one, since HSE06's electronic permittivity changed by about that share in our tests."]}, "values": {"electronic_permittivity": 9.13, "static_permittivity": 10.1, "refractive_index": 3.022, "birefringence": 1.353, "lowest_optical_vibration_at_Γ_in_cm⁻¹": 330, "highest_vibration_at_Γ_without_the_longitudinal_shift_in_cm⁻¹": 358, "highest_vibration_at_Γ_with_the_longitudinal_shift_in_cm⁻¹": 358}, "structure": {"cell": {"a": 3.511, "c": 5.818}, "sites": [["Pt", "1a", 0, 0, 0], ["S", "2d", "1/3", "2/3", 0.2112]], "relaxed_in": "r²SCAN0", "starting_structure": "a measured one from the Crystallography Open Database"}, "notes_on_the_results": {"notes": ["Our DFT code calculated the response to a field and the vibrations at Γ by perturbation theory in r²SCAN0, for the relaxed crystal. The field's k-mesh was a little too coarse. So the response is corrected by two thirds of the change that r²SCAN shows from that mesh to a converged one, since HSE06's electronic permittivity changed by about that share in our tests. Uncorrected, its mean is 9.05.", "Electronic permittivity ε∞, with the ions held: 11.59 in the plane of a and b and 4.21 along c, with a mean of 9.13. Well below the gap and above the vibrations, the mean gives a refractive index of 3.022, and the birefringence is 1.353, with the lower index for a field along c.", "Born charges in e, as means over directions: Pt +2.05 (principal values 0.00, +3.08 and +3.08), S −1.03 (principal values −1.54, −1.54 and 0.00).", "Static permittivity, with the ions free and the cell held: 13.0 in the plane of a and b and 4.21 along c, with a mean of 10.1. Of the 0.92 that the ions add to the mean, 0.92 comes from the vibration at 336 cm⁻¹ (kinetic energy 75% S and 25% Pt). The polar vibrations' mean frequency, weighted by what each adds and taken over inverse squares, is 336 cm⁻¹.", "Optical vibrations at Γ, without the longitudinal shift, in cm⁻¹: 330 (×2), 336* (×2), 353*, 358. Those marked * are infrared-active. The lowest one's kinetic energy is 100% S, and the highest one's 100% S. With the field that a long polar wave brings, the polar vibrations reach 356 cm⁻¹ at most, so the highest frequency is still the 358 of one that isn't polar."]}, "run_times": {"this_calculation": ["Our DFT code, r²SCAN0 DFPT Γ-point phonons with their ground state (3 atoms, 288 k-points): 4.6 min on 16 vCPUs (Intel Xeon).", "Our DFT code, r²SCAN0 single point (3 atoms, 75 k-points): 4 s on 16 vCPUs (AMD EPYC).", "Our DFT code, r²SCAN0 DFPT permittivity and Born charges with their ground state, 2 runs (3 atoms): 19 s (75 k-points) and 62 s (320 k-points) on 16 vCPUs (AMD EPYC).", "Our DFT code, r²SCAN DFPT permittivity and Born charges with their ground state, 2 runs (3 atoms): 21 s (320 k-points) and 58 s (288 k-points, 288-point k-mesh for the field's response in a reduced basis) on 4 vCPUs (AMD EPYC).", "Together these used 1.7 vCPU-hours."]}}